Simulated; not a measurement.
{"formula": "KV2O4(IO3)3", "space_group": "Ima2", "property": "relaxed structure and ground state", "method": {"name": "PBE", "program": "VASP 6.6.1", "in_general": "The crystal is relaxed with density functional theory in VASP, a plane-wave PAW code, using PBE, a GGA functional, with spin. DFT starts from a learned potential's guess (PET-MAD or PET-OMat) where that lies near the starting structure, and from the starting structure too where the guess goes far. A few collinear magnetic orders are tried wherever a moment survives, and the relaxation keeps the starting symmetry unless such an order lowers it. All this is at 0 K, for perfectly ordered crystals, without zero-point energy, spin–orbit coupling, a Hubbard U or long-range dispersion forces. VASP gives the energies, forces and stresses, and our own optimiser moves the atoms and the cell, with the stress corrected for the finite cutoff."}, "structure": {"cell": {"a": 13.893, "b": 10.637, "c": 8.249}, "sites": [["K", "4b", 0.25, 0.1005, 0.008], ["V", "8c", 0.1291, 0.0183, 0.4588], ["I", "4b", 0.25, 0.7153, 0.2071], ["I", "8c", 0.0118, 0.2429, 0.2306], ["O", "4a", 0, 0, 0.4958], ["O", "4b", 0.25, 0.5167, 0.8805], ["O", "4b", 0.25, 0.6506, 0.4092], ["O", "8c", 0.0367, 0.166, 0.9106], ["O", "8c", 0.1036, 0.1124, 0.2578], ["O", "8c", 0.0983, 0.6564, 0.7873], ["O", "8c", 0.1477, 0.6188, 0.1238], ["O", "8c", 0.1518, 0.1354, 0.5782]], "relaxed_in": "PBE", "starting_structure": "a measured one from the Crystallography Open Database", "before_relaxation": {"space_group": "Ima2", "cell": {"a": 14.136, "b": 10.201, "c": 8.064}, "sites": [["K", "4b", 0.25, 0.1102, 0], ["V", "8c", 0.1285, 0.0163, 0.4576], ["I", "4b", 0.25, 0.7178, 0.2138], ["I", "8c", 0.0088, 0.2446, 0.2306], ["O", "4a", 0, 0, 0.5167], ["O", "4b", 0.25, 0.5158, 0.8722], ["O", "4b", 0.25, 0.6489, 0.4195], ["O", "8c", 0.0384, 0.1574, 0.9034], ["O", "8c", 0.0968, 0.111, 0.2551], ["O", "8c", 0.0973, 0.6564, 0.8021], ["O", "8c", 0.1522, 0.6196, 0.1287], ["O", "8c", 0.1542, 0.1411, 0.5747]]}}, "values": {"volume_Å3_per_atom": 16.04, "density_g_per_cm3": 3.98, "formation_energy_eV_per_atom": -1.186, "band_gap_eV": 1.65, "least_direct_gap_eV": 1.66, "magnetic_order": "none"}, "measured": ["Measured at an unlisted temperature: a = 14.136 Å, b = 10.201 Å and c = 8.064 Å (Sun et al., Journal of the American Chemical Society, 2011; COD 4105915). The relaxed volume is 4.8% larger. In the measured cell, the relaxed fractional coordinates put every atom within 0.16 Å of its measured place."], "notes_on_the_results": {"notes": ["Relaxed KV₂O₄(IO₃)₃: space group Ima2, 38 atoms in the primitive cell, 16.04 Å³ per atom, 3.98 g/cm³", "Neighbours: K has 8 O at 2.79 to 3.32 Å [2 more O at 3.82 Å]. V has 6 O (1 at 1.62, 4 at 1.83 to 2.01 and 1 at 2.37 Å) [VO₆ octahedron, uneven bonds, angles 78 to 101°]. I1 and I2 have 3 O at 1.80 to 1.90 Å [IO₃ trigonal pyramid]. O1 has 2 V at 1.83 Å (161° apart). O2 has 2 V at 1.84 Å (132° apart) and 1 K at 3.32 Å. O3 has 1 I at 1.80 Å and 1 K at 2.79 Å. O4 has 1 I at 1.81 Å and 1 K at 3.15 Å. O5 has 1 I at 1.90 Å, 1 V at 1.97 Å (I–O–V 126°) and 1 K at 2.90 Å. O6 has 1 I at 1.85 Å and 1 V at 2.37 Å (I–O–V 134°). O7 has 1 I at 1.88 Å and 1 V at 2.01 Å (I–O–V 138°). O8 has 1 V at 1.62 Å and 1 K at 3.18 Å. The shortest V–V distance is 3.36 Å.", "Formation energy: −1.186 eV per atom, from bcc K (space group Im-3m), bcc V (space group Im-3m), solid I₂ (space group Cmce) and O₂ molecules.", "Magnetism: no moments survive from a start with parallel spins.", "Band gap (PBE): 1.65 eV, indirect, from a point near k = (0.67, 0, 0) to the zone-boundary point k = (1, 0, 0). At their nearest, the two edges' k-points lie 0.15 Å⁻¹ apart. The least direct gap is 1.66 eV, at the zone-boundary point k = (1, 0, 0). Here k is in the reciprocal axes of the conventional cell."]}, "run_times": {"this_calculation": ["The learned potential PET-OMat, first guess at the structure, which DFT may not use (38 atoms): 9 s on 4 vCPUs (Intel Xeon).", "VASP, PBE single point (38 atoms, 16 k-points, spin-polarised, light settings): 6.5 min on 32 vCPUs (AMD EPYC).", "The learned potential PET-OMat, finite-difference Hessian to precondition DFT's relaxation, 3 runs (38 atoms): 12 to 23 s each on 4 vCPUs, summing to 47 s.", "VASP, PBE relaxation, 3 runs (38 atoms): from 6.1 min (16 k-points, 3 steps) to 17 min (45 k-points, 3 steps) on 32 vCPUs, summing to 35 min.", "VASP, PBE single point with band energies (38 atoms, 3×3×3 k-mesh, bands at 51 k-points): 16 min on 32 vCPUs (AMD EPYC).", "Together these used 31 vCPU-hours."]}}